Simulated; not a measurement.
{"formula": "SiSe2", "space_group": "Ibam", "property": "core-level binding energy in X-ray photoemission", "of": {"line": "Se 3d5/2"}, "method": {"name": "HSE06 without the valence electrons' spin–orbit coupling, with a core electron taken out of one atom in a supercell of 48 atoms, and the valence electrons relaxed (ΔSCF)", "program": "dft", "known_error": "In our tests without moments, this calculation in HSE06 put 15 measured lines of elements past Ti too low by 0.4 to 2.8 eV, so only differences between one element's crystals should be set against measurements."}, "notes": ["The hole leaves the supercell charged. The DFT code adds 0.39 eV for its periodic images, with the electrons' permittivity of 4.0 to 6.1 that it gives in r²SCAN.", "Counted from the valence band's top, an energy tells as much of that top as of the atom's charge, and a spectrum that is counted from the Fermi level would lie higher.", "The energies are the calculation's own, with no measured line to set their scale. In the supercell, the DFT code's search for a lower state of the electrons was off. Satellites, vibrations and surfaces are left out.", "The remaining notes are on the crystal's structure and ground state.", "A real form can lie above another if it is made at high pressure or temperature. DFT can also misrank two forms, as r²SCAN puts rutile above anatase, and hcp Co above bcc.", "The gap in r²SCAN+rVV10 is typically 20 to 30% too narrow, by our tests."], "caution": "The crystal's structure or ground state is in some doubt; see the notes after the results.", "values": {"binding_energy_from_the_valence_band_top_eV": 52.95, "counted_from": "the valence band's top"}, "structure": {"cell": {"a": 5.999, "b": 9.57, "c": 5.849}, "sites": [["Si", "4a", 0, 0, 0.25], ["Se", "8j", 0.2146, 0.1244, 0]], "relaxed_in": "r²SCAN+rVV10", "starting_structure": "a measured one from the Crystallography Open Database"}, "ground_state": {"method": "r²SCAN+rVV10", "program": "dft", "energy_above_hull_meV_per_atom": 15, "magnetic_order": "none"}, "notes_on_the_results": {"notes": ["The same calculation in plain r²SCAN gives 54.31 eV. Part of that difference is the core's own, and alike in all of the element's crystals.", "The remaining notes are on the crystal's structure and ground state.", "The crystal lies 15 meV per atom above another structure of this formula, one built by analogy with a form of SiS₂, in space group P2_1/c, whose strongest bonds, judged by their lengths, form layers."]}, "run_times": {"this_property": ["HSE06 single point (6 atoms, 32 k-points): 10 s on 16 vCPUs (AMD EPYC).", "r²SCAN DFPT permittivity and Born charges with their ground state (6 atoms, 5×5×5 k-mesh, 5×5×5 k-mesh for the density and further k-points of its own for the field's response): 10 s on 16 vCPUs (AMD EPYC).", "pydefect, image-charge correction: 2 s on 4 vCPUs (AMD EPYC).", "HSE06 ΔSCF core-level binding energy from a ground state and a spin-polarised core-hole run (48 atoms, 4 k-points): 27 min on 32 vCPUs (AMD EPYC).", "r²SCAN+rVV10 single point (6 atoms, 32 k-points): 3 s on 4 vCPUs (AMD EPYC).", "r²SCAN single point (6 atoms, 32 k-points): 4 s on 4 vCPUs (Intel Xeon).", "r²SCAN ΔSCF core-level binding energy from a ground state and a spin-polarised core-hole run (48 atoms, 4 k-points): 40 s on 16 vCPUs (AMD EPYC).", "Together these used 14 vCPU-hours."]}}